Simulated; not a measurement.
{"series": "GaN with n B on cation sites, in a cell of 48 formula units, as a film at +2% strain", "what_changes": "the number n", "about": "These values are gathered from the members' own records, and the series may have further members that aren't given here. A pair of members is compared in the methods that have both. The methods disagree on it if two put it in opposite orders, each by more than any stated margin, and it's otherwise too close to tell if one is within that margin. Signs are counted likewise. A percentage is null where the mean size is within the margin. Agreement between methods doesn't show that they're right.", "quantities": [{"quantity": "the wurtzite phase's gap, in eV", "methods_and_checks": ["DFT, from structures that the learned potential PET-MAD proposed. Each semilocal functional has its own relaxations, and any other method is a single point on those of r²SCAN+rVV10. A film is a bulk cell, strained from its own composition's stress-free wurtzite phase. The gap counts a defect's level. The nearest checks against measurements follow. The HSE06 gap, against AlScN, AlBN, AlYN and ZnMgO films: 12% off on 13 values (mark 10%); the changes are 39% off; 7 of 8 go the right way. This missed our marks."], "members": [{"member": "n = 0 (Ga48N48)", "r²SCAN+rVV10": 2.12, "r²SCAN": 2.11, "PBEsol": 1.66, "LDA": 1.9, "HSE06": 3.0, "G₀W₀@r²SCAN": 3.29}, {"member": "n = 2 (Ga46B2N48)", "r²SCAN+rVV10": 2.24, "r²SCAN": 2.24, "PBEsol": 1.78, "LDA": 2.03, "HSE06": 3.13}, {"member": "n = 4 (Ga44B4N48)", "r²SCAN+rVV10": 2.36, "r²SCAN": 2.35, "PBEsol": 1.9, "LDA": 2.14, "HSE06": 3.25}, {"member": "n = 8 (Ga40B8N48)", "r²SCAN+rVV10": 2.18, "r²SCAN": 2.14, "PBEsol": 1.75, "LDA": 2.02, "HSE06": 3.07}], "agreement": {"margin": 0.03, "all methods": {"on_each_member's_sign": {"agree": 4, "disagree": 0}, "on_each_pair's_order": {"agree": 4, "disagree": 0, "too_close_to_tell": 2}}, "r²SCAN against r²SCAN+rVV10": {"on_each_member's_sign": {"agree": 4, "disagree": 0}, "on_each_pair's_order": {"agree": 5, "disagree": 0, "too_close_to_tell": 1}, "mean_difference": -0.015, "mean_absolute_difference_as_percent_of_the_mean_size": 0.7, "mean_absolute_difference_in_changes_between_members_as_percent_of_their_mean_size": 15.4}, "PBEsol against r²SCAN+rVV10": {"on_each_member's_sign": {"agree": 4, "disagree": 0}, "on_each_pair's_order": {"agree": 5, "disagree": 0, "too_close_to_tell": 1}, "mean_difference": -0.453, "mean_absolute_difference_as_percent_of_the_mean_size": 20.3, "mean_absolute_difference_in_changes_between_members_as_percent_of_their_mean_size": 11.5}, "LDA against r²SCAN+rVV10": {"on_each_member's_sign": {"agree": 4, "disagree": 0}, "on_each_pair's_order": {"agree": 5, "disagree": 0, "too_close_to_tell": 1}, "mean_difference": -0.203, "mean_absolute_difference_as_percent_of_the_mean_size": 9.1, "mean_absolute_difference_in_changes_between_members_as_percent_of_their_mean_size": 24.4}, "HSE06 against r²SCAN+rVV10": {"on_each_member's_sign": {"agree": 4, "disagree": 0}, "on_each_pair's_order": {"agree": 6, "disagree": 0}, "mean_difference": 0.887, "mean_absolute_difference_as_percent_of_the_mean_size": 39.9, "mean_absolute_difference_in_changes_between_members_as_percent_of_their_mean_size": 3.8}}}, {"quantity": "the barrier to uniform reversal by the layered hexagonal structure, in meV per formula unit", "methods_and_checks": ["DFT, from structures that the learned potential PET-MAD proposed. Each semilocal functional has its own relaxations, and any other method is a single point on those of r²SCAN+rVV10. A film is a bulk cell, strained from its own composition's stress-free wurtzite phase. A barrier is its top over the starting state, so it leaves out the larger climb from any lower structure on the way. Barriers have no measured values. The nearest checks against measurements follow, for r²SCAN+rVV10. The steepest slope of a uniform reversal's energy against its polarisation, in stress-free cells, against alloy films' coercive fields: 4.0 times as large on 9 values (mark 50%). This missed our marks. In clamped AlScN it's 6 times. Films switch by nuclei and moving walls. That slope's relative changes, against those of coercive fields: the changes are 39% off; 12 of 14 go the right way. This met our marks."], "members": [{"member": "n = 0 (Ga48N48)", "r²SCAN+rVV10": 486.6, "r²SCAN": 486.4, "PBEsol": 464.2, "LDA": 485.2, "HSE06": 491.6, "RPA@r²SCAN": 494.3}, {"member": "n = 2 (Ga46B2N48)", "r²SCAN+rVV10": 456.8, "r²SCAN": 452.8, "PBEsol": 438.8, "LDA": 460.7, "HSE06": 457.8}, {"member": "n = 4 (Ga44B4N48)", "r²SCAN+rVV10": 416.2, "r²SCAN": 409.8, "PBEsol": 403.1, "LDA": 425.5, "HSE06": 414.9}, {"member": "n = 8 (Ga40B8N48)", "r²SCAN+rVV10": 382.1, "r²SCAN": 371.2, "PBEsol": 377.9, "LDA": 393.3, "HSE06": 376.4}], "agreement": {"margin": 2.0, "all methods": {"on_each_member's_sign": {"agree": 4, "disagree": 0}, "on_each_pair's_order": {"agree": 6, "disagree": 0}}, "r²SCAN against r²SCAN+rVV10": {"on_each_member's_sign": {"agree": 4, "disagree": 0}, "on_each_pair's_order": {"agree": 6, "disagree": 0}, "mean_difference": -5.38, "mean_absolute_difference_as_percent_of_the_mean_size": 1.2, "mean_absolute_difference_in_changes_between_members_as_percent_of_their_mean_size": 9.7}, "PBEsol against r²SCAN+rVV10": {"on_each_member's_sign": {"agree": 4, "disagree": 0}, "on_each_pair's_order": {"agree": 6, "disagree": 0}, "mean_difference": -14.4, "mean_absolute_difference_as_percent_of_the_mean_size": 3.3, "mean_absolute_difference_in_changes_between_members_as_percent_of_their_mean_size": 16.8}, "LDA against r²SCAN+rVV10": {"on_each_member's_sign": {"agree": 4, "disagree": 0}, "on_each_pair's_order": {"agree": 6, "disagree": 0}, "mean_difference": 5.75, "mean_absolute_difference_as_percent_of_the_mean_size": 1.5, "mean_absolute_difference_in_changes_between_members_as_percent_of_their_mean_size": 12.2}, "HSE06 against r²SCAN+rVV10": {"on_each_member's_sign": {"agree": 4, "disagree": 0}, "on_each_pair's_order": {"agree": 6, "disagree": 0}, "mean_difference": -0.25, "mean_absolute_difference_as_percent_of_the_mean_size": 0.7, "mean_absolute_difference_in_changes_between_members_as_percent_of_their_mean_size": 9.7}}}, {"quantity": "the barrier on the lowest free path found, in meV per formula unit", "methods_and_checks": ["DFT, from structures that the learned potential PET-MAD proposed. Each semilocal functional has its own relaxations, and any other method is a single point on those of r²SCAN+rVV10. A film is a bulk cell, strained from its own composition's stress-free wurtzite phase. A barrier is its top over the starting state, so it leaves out the larger climb from any lower structure on the way. On a free path the rows of atoms needn't reverse in step, so its barrier depends on the cell's size. The main method is r²SCAN+rVV10. The other methods have only the saddle that is highest in the main one. Barriers have no measured values. The nearest checks against measurements follow, for r²SCAN+rVV10. The steepest slope of a uniform reversal's energy against its polarisation, in stress-free cells, against alloy films' coercive fields: 4.0 times as large on 9 values (mark 50%). This missed our marks. In clamped AlScN it's 6 times. Films switch by nuclei and moving walls. That slope's relative changes, against those of coercive fields: the changes are 39% off; 12 of 14 go the right way. This met our marks."], "members": [{"member": "n = 0 (Ga48N48)", "r²SCAN+rVV10": 114.9, "r²SCAN": 109.5, "PBEsol": 107.8, "LDA": 115.0, "HSE06": 108.0}, {"member": "n = 2 (Ga46B2N48)", "r²SCAN+rVV10": 105.6, "r²SCAN": 100.1, "PBEsol": 98.9, "LDA": 105.9, "HSE06": 97.9}, {"member": "n = 4 (Ga44B4N48)", "r²SCAN+rVV10": 106.3, "r²SCAN": 100.8, "PBEsol": 99.9, "LDA": 107.1, "HSE06": 98.5}, {"member": "n = 8 (Ga40B8N48)", "r²SCAN+rVV10": 104.2, "r²SCAN": 100.9, "PBEsol": 95.2, "LDA": 100.7, "HSE06": 97.0}], "agreement": {"margin": 2.0, "all methods": {"on_each_member's_sign": {"agree": 4, "disagree": 0}, "on_each_pair's_order": {"agree": 3, "disagree": 0, "too_close_to_tell": 3}}, "r²SCAN against r²SCAN+rVV10": {"on_each_member's_sign": {"agree": 4, "disagree": 0}, "on_each_pair's_order": {"agree": 3, "disagree": 0, "too_close_to_tell": 3}, "mean_difference": -4.93, "mean_absolute_difference_as_percent_of_the_mean_size": 4.6, "mean_absolute_difference_in_changes_between_members_as_percent_of_their_mean_size": 20.4}, "PBEsol against r²SCAN+rVV10": {"on_each_member's_sign": {"agree": 4, "disagree": 0}, "on_each_pair's_order": {"agree": 4, "disagree": 0, "too_close_to_tell": 2}, "mean_difference": -7.3, "mean_absolute_difference_as_percent_of_the_mean_size": 6.8, "mean_absolute_difference_in_changes_between_members_as_percent_of_their_mean_size": 25.0}, "LDA against r²SCAN+rVV10": {"on_each_member's_sign": {"agree": 4, "disagree": 0}, "on_each_pair's_order": {"agree": 4, "disagree": 0, "too_close_to_tell": 2}, "mean_difference": -0.575, "mean_absolute_difference_as_percent_of_the_mean_size": 1.1, "mean_absolute_difference_in_changes_between_members_as_percent_of_their_mean_size": 39.9}, "HSE06 against r²SCAN+rVV10": {"on_each_member's_sign": {"agree": 4, "disagree": 0}, "on_each_pair's_order": {"agree": 3, "disagree": 0, "too_close_to_tell": 3}, "mean_difference": -7.4, "mean_absolute_difference_as_percent_of_the_mean_size": 6.9, "mean_absolute_difference_in_changes_between_members_as_percent_of_their_mean_size": 9.8}}}, {"quantity": "the polarisation that reverses by the layered hexagonal structure, in μC/cm²", "methods_and_checks": ["DFT, from structures that the learned potential PET-MAD proposed. Each semilocal functional has its own relaxations, and any other method is a single point on those of r²SCAN+rVV10. A film is a bulk cell, strained from its own composition's stress-free wurtzite phase. The nearest checks against measurements follow, for r²SCAN+rVV10. The polarisation, against the remanent one of AlScN, AlBN, AlYN, AlGdN, GaScN and ZnMgO films: 7% off on 15 values (mark 10%); the changes are 37% off; 6 of 6 go the right way. This met our marks."], "members": [{"member": "n = 0 (Ga48N48)", "r²SCAN+rVV10": 126.8, "r²SCAN": 126.2, "PBEsol": 126.3, "LDA": 128.9}, {"member": "n = 2 (Ga46B2N48)", "r²SCAN+rVV10": 129.2, "r²SCAN": 128.7, "PBEsol": 128.8, "LDA": 131.3}, {"member": "n = 4 (Ga44B4N48)", "r²SCAN+rVV10": 131.1, "r²SCAN": 130.6, "PBEsol": 130.7, "LDA": 133.3}, {"member": "n = 8 (Ga40B8N48)", "r²SCAN+rVV10": 137.9, "r²SCAN": 137.5, "PBEsol": 137.5, "LDA": 139.7}], "agreement": {"margin": 0.3, "all methods": {"on_each_member's_sign": {"agree": 4, "disagree": 0}, "on_each_pair's_order": {"agree": 6, "disagree": 0}}, "r²SCAN against r²SCAN+rVV10": {"on_each_member's_sign": {"agree": 4, "disagree": 0}, "on_each_pair's_order": {"agree": 6, "disagree": 0}, "mean_difference": -0.5, "mean_absolute_difference_as_percent_of_the_mean_size": 0.4, "mean_absolute_difference_in_changes_between_members_as_percent_of_their_mean_size": 1.7}, "PBEsol against r²SCAN+rVV10": {"on_each_member's_sign": {"agree": 4, "disagree": 0}, "on_each_pair's_order": {"agree": 6, "disagree": 0}, "mean_difference": -0.425, "mean_absolute_difference_as_percent_of_the_mean_size": 0.3, "mean_absolute_difference_in_changes_between_members_as_percent_of_their_mean_size": 0.9}, "LDA against r²SCAN+rVV10": {"on_each_member's_sign": {"agree": 4, "disagree": 0}, "on_each_pair's_order": {"agree": 6, "disagree": 0}, "mean_difference": 2.05, "mean_absolute_difference_as_percent_of_the_mean_size": 1.6, "mean_absolute_difference_in_changes_between_members_as_percent_of_their_mean_size": 3.4}}}]}